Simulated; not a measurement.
{"fragment": "MoI4", "formula": "MoI4", "covered_by": "N(CH3)2*, 5 in the cell, or 4.0 a nm²", "face": "tetragonal MoSi₂(112)", "about": "Part of a network of reactions for the thermal atomic layer deposition of MoSi2 on itself. The slab was cut from the crystal at rev-vdW-DF2's lattice (a = 3.215, c = 7.867 Å), and is 8.3 Å thick, with its lowest 57% of atoms held and Si outermost. In rev-vdW-DF2 it had the lowest surface energy of 19 endings of 9 low-index faces that aren't polar, each in its smallest cell, at chemical potentials midway between those of the film's equilibria with its two neighbouring solids. In rev-vdW-DF2's tests of this slab with Cl, CO and an adatom, a finer k-mesh than the energies' moved an energy of adsorption by up to 0.02 eV (1.8%), a wider cell (where the site was the same) by 0.03 eV (2.3%), and more held layers by 0.09 eV (7.4%), where the percentages are of those energies' mean size. Its outer atoms shift off their symmetric places, in patterns that lie within 0.02 eV a cell of one another. The film is taken to be this form of the crystal, though it may grow in another, or be amorphous.", "method": "Plane-wave PAW DFT in our DFT code. rev-vdW-DF2 made the structures and vibrations, from starts that learned potentials proposed, and r²SCAN+rVV10, optB88-vdW and RPBE are single points on those structures. optB88-vdW is close kin to rev-vdW-DF2, so their agreement shows little. RPBE has no dispersion, so it binds large fragments too weakly, to the slab and to each other. A star marks what is adsorbed. Energies are electronic, with no zero-point energy unless they say so. PET-MAD ran with D3 dispersion. The slab is Mo24Si60, with its lowest 48 atoms held, in a cell of 1.24 nm² by 30 Å, with a dipole correction. Its k-mesh is 2×2 shifted for structures and 3×3 for energies, which are extrapolated from a Gaussian smearing of 0.2 eV. Each energy had a search for lower electronic states. rev-vdW-DF2's also tested for a magnet, and the other methods have spin only where it found one. In a bond or a structure the slab's atoms are marked (s) and the layer's (l), and z is from the slab's highest atom under the layer alone. Atoms count as bonded within 1.22 times the sum of their covalent radii plus 0.1 Å, and hollows of different stacking aren't told apart. Wavenumbers are with the slab held still, so by the reduced mass the stretch of a bond to one of its atoms is too low, by up to about half where that atom is much the lighter. The layer is held still too, so the stretch of a heavy atom's bond to one of its light atoms can be several times too low. The layer's copies are spectators, and whatever the equation names is added to them. Every structure has that same count, which stay whole on the slab but are arranged anew, and its energy is taken against the layer alone, as its own search arranged it, which needn't be the lowest way. What is added can squeeze the spectators into the rest of a small cell, which can cost more than on a wide face at this coverage. Only a metal atom that is added, bare or in a complex, may bond to spectators, and not if one of its ligands is their like. Any other bond to one counts as another species, and so as another step. Whether such a layer would form, or last at a process's temperature, isn't tested here.", "the_layer_alone_in_rev-vdW-DF2": {"copies_by_their_bonds": {"N to 1 Si": 5}}, "known_errors": ["Against 9 binding energies of H, O and small molecules on Ru, Rh and Ir, derived from measurements, the mean absolute error was 0.33 eV (29% of the mean size) in rev-vdW-DF2, 0.49 (43%) in r²SCAN+rVV10, 0.33 (29%) in optB88-vdW and 0.29 (25%) in RPBE. In rev-vdW-DF2, all of them were too strong. RPBE's error is mostly that of NH₃ and two alkanes, which it binds too weakly or not at all. In rev-vdW-DF2, 7 differences between them of over 0.2 eV (0.61 on average) were 25% off, and 100% had the right sign. So rev-vdW-DF2 missed our pass mark (0.2 eV and 25%, with differences under 50% off and 85% right in sign). Trends between faces are barely tested. No measured case had a halogen, a precursor or a large ligand, or was on Mo or a compound.", "In all 26 whole reactions that were checked against tabulated enthalpies (of metal halides, carbonyls and RuO₄), all four methods put the way from the gaseous precursor to the film too far uphill, by a mean 1.6 to 1.9 eV a molecule (47% to 57% of the mean size). Their spread doesn't show this error, and how it's shared among the steps is unknown.", "That check is of clean faces. Among spectators only two values were checked, water's binding among O on Ru and CO's barrier to burning among O on Rh (with 0.44 of a layer, against the measured 0.5), and the mean absolute error was 0.18 eV (20% of the mean size) in rev-vdW-DF2, 0.33 (37%) in r²SCAN+rVV10, 0.18 (21%) in optB88-vdW and 0.27 (30%) in RPBE. These are too few for a pass.", "A lower arrangement may exist. A fragment that is no step's reactant has seldom had such a start.", "Of 161 random states and tops on covered faces, a search twice as long from another seed found one lower by over 0.1 eV for 29 (18%), by 1.12 eV at most, and only a higher one for 25. It found one for 1 of the 2 that had none.", "In 14 random cases with no spin in the narrower cells, VASP's r²SCAN+rVV10 gave the saddles' heights over their two ends within 0.008 eV of this program's on average (1.0% of their mean size), and 0.04 eV at worst."], "search": "The learned potential PET-MAD relaxed 56 starts, and then 72 changes to the lowest. The starts brought the free molecule down onto the layer or into a hole in it, or took its poses from the clean face, so a lower form may lie behind a barrier. Some were set aside, as it broke up (9 starts); one of the slab's atoms left its site (5 starts); two spectators came within bonding distance (2 starts). Another learned potential relaxed the lowest again. DFT relaxed 6 of the proposed structures.", "reaction": "MoI4(g) → MoI4*", "its_energy_eV": {"covered": {"rev-vdW-DF2": -0.6, "r²SCAN+rVV10": -0.75, "optB88-vdW": -0.82, "RPBE": 0.59, "range": "1.41 eV, 204% of their mean size (0.22 eV without RPBE)", "signs": "differ, but only by RPBE's"}, "clean": {"rev-vdW-DF2": -3.43, "r²SCAN+rVV10": -3.49, "optB88-vdW": -3.39, "RPBE": -1.66}}, "rise_from_the_clean_face_eV": {"rev-vdW-DF2": 2.83, "r²SCAN+rVV10": 2.73, "optB88-vdW": 2.57, "RPBE": 2.26, "range": "0.57 eV, 22% of their mean size (0.26 eV without RPBE)", "signs": "agree"}, "in_rev-vdW-DF2": {"bonded": "I to 1 Si", "bonded_on_the_clean_face": "Mo to 1 Mo and 2 Si; I to 1 Si (×4)", "bonds_to_the_slab_Å": {"I3–Si(s)": [3.05]}, "own_bonds_Å": {"Mo1–I2": 2.6, "Mo1–I3": 2.64, "Mo1–I4": 2.6, "Mo1–I5": 2.6}, "bader_charge_e": -0.23, "bader_charges_e": {"Mo1": 1.03, "I2": -0.32, "I3": -0.3, "I4": -0.32, "I5": -0.32}, "work_function_eV": {"the_layer_alone": 3.76, "with_it": 4.6}, "moment_of_the_cell_μB": 2.25, "wavenumbers_cm-1": "5 11 11 22 24 27 36 37 49 51 58 142 215 244 249", "to_the_nearest_spectators_Å": ["I3–H(l) 3.02", "I3–H(l) 3.02", "I3–H(l) 3.11"], "structure_Å": "Mo1 0.00 0.00 5.39; I2 1.09 -2.29 5.97; I3 -0.05 0.16 2.76; I4 1.30 2.06 6.29; I5 -2.46 0.09 6.23; Si(s) 0.64 0.16 -0.21; H(l) -2.54 -1.50 3.19; H(l) -2.49 1.86 3.24; H(l) 2.29 1.96 1.82"}, "notes": ["MoI4* is bound differently on the clean face (Mo to 1 Mo and 2 Si; I to 1 Si (×4)), so the two faces' values are of unlike states."], "doubts": ["Some of these results are doubtful; see the notes after them."], "notes_on_the_results": {"doubts": ["On PET-MAD 11 of 56 starts of MoI4* broke up, so it may split where it reaches the slab, as most of those starts put it in a ready hole in the layer. Its state is only the lowest that stayed whole.", "In rev-vdW-DF2 2 of 5 starts of MoI4* on the clean face didn't stay as they were. The lowest of those became MoI2* + 2 I*, 1.99 eV below the given state, which may be short-lived.", "On PET-MAD 25 of 112 starts of MoI4* on the clean face broke up, so it may split as it lands. Its state is only the lowest that stayed whole."]}, "run_times": ["a search for a fragment's layers with the learned potential PET-MAD (165 atoms): 3,953 s on 16 vCPUs (AMD EPYC).", "anneals by molecular dynamics, and relaxations with a learned potential, and not DFT (129 atoms): 100 s on one shared H100.", "relaxations with a learned potential, and not DFT, 2 runs (129 to 134 atoms): 2 to 3 s each on one shared H100.", "rev-vdW-DF2 relaxation of a slab in our DFT code, 11 runs (129 to 134 atoms): 160 to 1,140 s each on 16 vCPUs (AMD EPYC, Intel Xeon).", "rev-vdW-DF2 single point on a slab in our DFT code, with a search for lower electronic states, 5 runs (129 atoms): 21 to 996 s each on 16 vCPUs (AMD EPYC, Intel Xeon).", "a search for a fragment's poses with the learned potential PET-MAD (89 atoms): 1,385 s on 16 vCPUs (AMD EPYC).", "a search for a fragment's poses among spectators with the learned potential PET-MAD (134 atoms): 1,726 s on 16 vCPUs (AMD EPYC).", "r²SCAN+rVV10 single point on a slab in our DFT code, with a search for lower electronic states, 2 runs (129 atoms): 141 to 206 s each on 16 vCPUs (AMD EPYC, Intel Xeon).", "optB88-vdW single point on a slab in our DFT code, with a search for lower electronic states, 2 runs (129 atoms): 72 to 152 s each on 16 vCPUs (AMD EPYC, Intel Xeon).", "RPBE single point on a slab in our DFT code, with a search for lower electronic states, 2 runs (129 atoms): 55 to 71 s each on 16 vCPUs (AMD EPYC, Intel Xeon).", "rev-vdW-DF2 single point on a slab in our DFT code, with a search for lower electronic states, 3 runs (134 atoms): 145 to 214 s each on 32 vCPUs (AMD EPYC, Intel Xeon).", "rev-vdW-DF2 force constants of an adsorbate by finite differences in our DFT code (134 atoms): 2,326 s on 16 vCPUs (Intel Xeon).", "r²SCAN+rVV10 single point on a slab in our DFT code, with a search for lower electronic states, 2 runs (134 atoms): 206 to 243 s each on 32 vCPUs (AMD EPYC).", "optB88-vdW single point on a slab in our DFT code, with a search for lower electronic states, 2 runs (134 atoms): 110 to 152 s each on 32 vCPUs (AMD EPYC).", "RPBE single point on a slab in our DFT code, with a search for lower electronic states, 2 runs (134 atoms): 109 to 177 s each on 32 vCPUs (AMD EPYC, Intel Xeon).", "rev-vdW-DF2 relaxation with a molecule's height held in our DFT code, with the learned potential PET-MAD choosing the steps, 2 runs (134 atoms): 983 to 1,031 s each on 16 vCPUs (Intel Xeon)."]}